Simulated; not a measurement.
{"material": "amorphous SiO₂/largely crystalline HfO₂ with an oxide layer of 75% Nb and 25% Ta", "family": "dipole layers between amorphous silica and largely crystalline hafnia", "design": {"dopant": "Ta", "codopant": "Nb", "share": 75}, "added_cations_1e14_per_cm2": {"Nb": 5.44, "Ta": 1.81}, "method": "Learned potentials made this structure. NEP89 quenched the two films, and PET-MAD relaxed them, and then, with every mass set to 25 u, melted the middle of the stack at 5000 K, held it at 3200 K for 4.5 ps, cooled it to 1400 K in 9 ps and then to 100 K, and relaxed it. r²SCAN at 500 eV (PAW, Γ point, dipole correction) then relaxed it for up to 12 steps, towards 0.12 eV/Å. Atoms tagged 0 stayed where the potentials put them, and those tagged 2 moved as one body. The undoped stacks' and crystalline oxides' values were calculated beforehand in the DFT code, with the same PAW files. A threshold shift is the vacuum step of a blank, which is the same stack with a layer of HfO₂, less this stack's.", "check_against_measurements": "This method missed its check: for six elements, differences between mean shifts were 0.32 V off, where 0.25 was allowed and predicting no change gives 0.44. That supports a large change's direction, and not its size. The other quantities are unchecked. No measured shift was compared for Nb.", "limits": "There is no silicon channel, gate metal or fixed charge, and the layer was put at the interface by hand. The potentials have no explicit long-range electrostatics. PET-MAD's energies favour large dipoles more than r²SCAN's do, so it probably exaggerates differences between layers. The slab's free faces can set its gap. The melt's height is fixed by an assumed volume for each oxide, which the added thickness mostly repeats.", "note": "This is one small glass. Its step scatters from glass to glass by 0.6 to 1.2 V, depending on the layer, so only the mean of many is a prediction. A state's shares are as the DFT code divides it among the atoms, and another division would give other shares.", "zero_of_the_shifts": "The blank only adds HfO₂ to HfO₂, which should shift nothing, yet its vacuum step lies 0.26 ± 0.05 V from that of the stack with no layer, for an unknown cause. So the zero of these shifts is unsure by about that much, and those from the blank were mostly more negative than the measured ones.", "threshold_shift_of_all_cells_V": {"mean": -0.292, "standard_error": 0.065, "cells": 128, "mean_from_the_stack_with_no_layer": -0.027}, "r2SCAN": {"vacuum_step_hafnia_less_silica_eV": -1.096, "slab_gap_eV": 3.421, "highest_filled_state_shares": {"O": 0.95, "Si": 0.0, "Hf": 0.05, "Nb": 0.0, "Ta": 0.0}, "lowest_empty_state_shares": {"O": 0.31, "Si": 0.01, "Hf": 0.02, "Nb": 0.65, "Ta": 0.01}, "threshold_shift_V": -0.199, "largest_force_left_eV_per_angstrom": 0.114, "dopants": {"Nb": {"effective_coordination_number": 5.16, "oxygen_bond_angstrom": 1.946, "share_of_its_oxygens_on_Si": 0.23, "share_of_its_oxygens_on_Hf": 0.42}, "Ta": {"effective_coordination_number": 4.63, "oxygen_bond_angstrom": 1.899, "share_of_its_oxygens_on_Si": 0.33, "share_of_its_oxygens_on_Hf": 0.11}}, "Si_O_Si_bridges": 42, "oxygens_on_one_Si": 12, "O_O_bonds": 0}, "structure_from_the_learned_potentials": {"cell_angstrom": [10.5, 10.5, 30.0], "elements": "O O Si O O O O Si O O O Si O O O Si O Si Si O O O O O O O Si O Si Si O O O Si O O Si O Si O Si O O O O Si O O Si O Si O O O O Si O O Si O O Si Si O O Si Si O Si Si O O O O Hf O O O O O O O O O Hf Hf O Hf Hf O O Hf O Hf O O O Hf O Hf Hf O O O O O O Hf Hf O O O Hf Hf O O Hf O Hf O O Hf O O O Hf O O O O Hf Hf O Hf O O O Hf O O O O Hf Hf Nb O O O O O Nb Nb O Ta O Nb O Ta O O Nb O O O O O O O Nb O O O", "tags": "1000100110000110010010110010011010101111100110011111001110000100111100112212111222122212111221121121212122212211121212112222122111122211211121211111111111111111111111111111", "positions_angstrom": [[6.446, 9.051, 10.022], [10.329, 9.98, 5.59], [3.38, 1.358, 6.294], [6.757, 5.049, 8.487], [0.844, 9.303, 10.023], [6.169, 8.656, 5.79], [4.841, 9.188, 7.973], [3.723, 9.581, 12.319], [3.564, 5.697, 13.369], [3.032, 5.545, 5.365], [8.821, 7.913, 5.666], [7.364, 7.682, 6.334], [7.902, 3.769, 6.518], [5.852, 2.838, 17.436], [2.9, 2.319, 10.25], [0.332, 0.782, 6.409], [10.494, 8.426, 7.699], [4.152, 2.094, 9.271], [10.331, 9.633, 8.788], [9.469, 2.91, 8.515], [9.338, 4.627, 10.465], [4.723, 3.605, 9.115], [4.552, 5.408, 10.786], [5.187, 0.894, 9.652], [10.488, 4.592, 6.81], [1.016, 7.548, 5.4], [9.52, 3.071, 10.104], [3.54, 8.05, 6.028], [9.413, 3.357, 6.954], [3.773, 4.745, 12.088], [8.134, 0.774, 13.223], [0.295, 0.471, 8.012], [2.253, 4.385, 11.655], [10.304, 8.426, 6.068], [8.587, 2.007, 10.928], [1.853, 0.997, 5.973], [0.678, 9.266, 11.647], [4.606, 8.72, 13.395], [1.771, 3.476, 10.43], [10.133, 7.877, 17.291], [9.308, 1.304, 12.212], [9.912, 2.078, 6.086], [6.963, 6.157, 6.03], [6.873, 4.686, 10.946], [1.248, 4.561, 9.324], [3.625, 4.202, 6.132], [1.872, 6.428, 7.531], [2.119, 9.348, 12.398], [7.748, 8.331, 9.425], [4.046, 9.362, 10.728], [5.721, 4.709, 9.803], [10.276, 0.068, 11.969], [3.558, 1.579, 7.9], [3.666, 2.724, 5.442], [4.488, 4.116, 15.382], [5.084, 9.752, 9.528], [10.498, 10.2, 18.284], [4.324, 0.111, 5.826], [2.386, 6.914, 6.047], [5.187, 4.408, 6.499], [7.48, 7.823, 7.933], [5.943, 3.604, 16.027], [4.714, 9.126, 6.371], [2.556, 3.998, 7.355], [10.368, 7.973, 12.19], [8.219, 5.605, 11.079], [3.961, 5.652, 14.94], [0.465, 2.573, 10.625], [6.7, 4.818, 6.876], [1.29, 4.928, 7.767], [8.127, 7.029, 10.293], [8.838, 9.539, 9.389], [6.315, 5.801, 24.57], [1.064, 8.555, 22.81], [2.633, 3.567, 19.327], [1.056, 5.827, 22.618], [4.053, 0.624, 12.834], [0.698, 0.988, 15.757], [4.491, 3.381, 12.67], [4.568, 8.556, 22.798], [4.567, 0.581, 22.613], [6.315, 0.55, 24.566], [3.072, 7.346, 20.671], [2.812, 5.802, 24.564], [9.817, 9.674, 23.107], [8.063, 1.838, 24.203], [8.744, 10.436, 16.115], [8.063, 7.086, 24.2], [1.171, 0.2, 19.998], [2.756, 4.736, 21.027], [8.951, 2.467, 15.413], [4.564, 1.839, 24.197], [4.563, 3.305, 22.808], [4.645, 0.452, 20.427], [6.255, 4.753, 21.008], [9.814, 8.239, 24.635], [2.192, 3.57, 17.393], [7.965, 0.461, 20.473], [6.312, 8.242, 24.622], [4.499, 6.047, 20.559], [4.564, 7.091, 24.192], [0.694, 4.297, 15.193], [6.312, 2.992, 24.631], [6.388, 1.774, 20.449], [1.06, 3.302, 22.807], [9.812, 5.797, 24.57], [8.07, 8.551, 22.81], [8.369, 6.025, 16.822], [9.81, 4.421, 23.1], [9.811, 2.99, 24.628], [5.996, 7.147, 19.76], [1.038, 8.47, 19.693], [7.986, 5.893, 20.42], [2.811, 4.423, 23.1], [9.683, 7.167, 20.6], [2.818, 8.241, 24.621], [1.312, 5.189, 16.88], [9.818, 0.549, 24.579], [9.771, 3.515, 19.193], [4.427, 4.754, 19.009], [2.812, 2.991, 24.627], [2.817, 9.674, 23.096], [8.07, 0.576, 22.622], [4.566, 5.826, 22.615], [9.619, 4.573, 20.879], [1.063, 1.838, 24.199], [2.819, 0.55, 24.564], [8.786, 1.878, 19.345], [2.066, 9.306, 16.461], [6.289, 9.82, 21.023], [5.972, 3.38, 19.336], [6.314, 4.423, 23.102], [8.061, 3.298, 22.807], [1.061, 7.088, 24.199], [7.776, 4.425, 19.015], [10.146, 2.424, 13.039], [8.062, 5.826, 22.618], [1.27, 6.597, 20.636], [2.631, 0.455, 18.52], [3.879, 1.036, 15.797], [1.06, 0.58, 22.618], [1.311, 5.403, 19.015], [6.321, 9.674, 23.096], [6.368, 8.448, 18.26], [9.201, 7.451, 13.675], [5.252, 6.602, 15.001], [2.269, 2.4, 14.071], [8.213, 7.004, 18.662], [6.225, 2.419, 14.911], [9.809, 10.04, 20.864], [9.703, 8.469, 19.05], [3.568, 10.221, 17.076], [8.567, 5.96, 12.601], [7.686, 1.014, 15.016], [7.952, 9.533, 18.957], [5.85, 8.39, 14.894], [2.85, 10.156, 20.988], [0.265, 2.571, 14.796], [7.003, 4.794, 16.146], [9.83, 4.709, 17.487], [0.121, 9.72, 16.293], [10.286, 8.802, 14.706], [5.065, 10.033, 18.645], [6.242, 10.281, 15.122], [0.985, 2.36, 19.769], [9.39, 6.346, 15.143], [7.12, 7.74, 16.503], [4.092, 2.314, 19.829], [4.009, 2.066, 14.029], [7.51, 8.218, 13.861], [2.786, 6.118, 15.918], [4.819, 8.703, 16.638]]}, "structure_after_r2SCAN": {"cell_angstrom": [10.5, 10.5, 30.0], "elements": "O O Si O O O O Si O O O Si O O O Si O Si Si O O O O O O O Si O Si Si O O O Si O O Si O Si O Si O O O O Si O O Si O Si O O O O Si O O Si O O Si Si O O Si Si O Si Si O O O O Hf O O O O O O O O O Hf Hf O Hf Hf O O Hf O Hf O O O Hf O Hf Hf O O O O O O Hf Hf O O O Hf Hf O O Hf O Hf O O Hf O O O Hf O O O O Hf Hf O Hf O O O Hf O O O O Hf Hf Nb O O O O O Nb Nb O Ta O Nb O Ta O O Nb O O O O O O O Nb O O O", "tags": "1000100110000110010010110010011010101111100110011111001110000100111100112212111222122212111221121121212122212211121212112222122111122211211121211111111111111111111111111111", "positions_angstrom": [[6.403, 9.06, 10.026], [10.329, 9.98, 5.59], [3.38, 1.358, 6.294], [6.757, 5.049, 8.487], [0.791, 9.324, 10.054], [6.169, 8.656, 5.79], [4.841, 9.188, 7.973], [3.571, 9.802, 12.217], [3.503, 6.031, 13.116], [3.032, 5.545, 5.365], [8.821, 7.913, 5.666], [7.364, 7.682, 6.334], [7.902, 3.769, 6.518], [5.506, 3.35, 17.295], [2.871, 2.346, 10.233], [0.332, 0.782, 6.409], [10.494, 8.426, 7.699], [4.141, 2.107, 9.271], [10.331, 9.633, 8.788], [9.469, 2.91, 8.515], [9.279, 4.662, 10.525], [4.723, 3.605, 9.115], [4.503, 5.562, 10.608], [5.208, 0.931, 9.635], [10.488, 4.592, 6.81], [1.016, 7.548, 5.4], [9.488, 3.122, 10.094], [3.54, 8.05, 6.028], [9.413, 3.357, 6.954], [3.716, 4.967, 11.934], [7.9, 0.971, 13.132], [0.295, 0.471, 8.012], [2.212, 4.504, 11.554], [10.304, 8.426, 6.068], [8.491, 2.053, 10.814], [1.853, 0.997, 5.973], [0.546, 9.353, 11.664], [4.473, 8.964, 13.271], [1.734, 3.495, 10.41], [9.929, 8.46, 17.252], [9.129, 1.373, 12.142], [9.912, 2.078, 6.086], [6.963, 6.157, 6.03], [6.801, 4.764, 10.972], [1.179, 4.557, 9.3], [3.625, 4.202, 6.132], [1.872, 6.428, 7.531], [1.987, 9.532, 12.382], [7.72, 8.355, 9.423], [3.939, 9.484, 10.656], [5.701, 4.754, 9.772], [10.069, 0.112, 11.935], [3.558, 1.579, 7.9], [3.666, 2.724, 5.442], [4.157, 4.492, 15.205], [5.062, 9.791, 9.511], [10.146, 10.829, 18.117], [4.324, 0.111, 5.826], [2.386, 6.914, 6.047], [5.187, 4.408, 6.499], [7.48, 7.823, 7.933], [5.611, 3.989, 15.829], [4.714, 9.126, 6.371], [2.556, 3.998, 7.355], [10.275, 8.051, 12.239], [8.164, 5.66, 11.134], [3.652, 6.024, 14.733], [0.429, 2.6, 10.621], [6.7, 4.818, 6.876], [1.29, 4.928, 7.767], [8.103, 7.069, 10.314], [8.816, 9.556, 9.354], [5.888, 6.511, 24.373], [0.638, 9.265, 22.612], [2.244, 4.276, 19.062], [0.629, 6.537, 22.421], [3.856, 0.863, 12.695], [0.48, 1.413, 15.682], [4.438, 3.634, 12.56], [4.142, 9.267, 22.601], [4.14, 1.292, 22.416], [5.888, 1.261, 24.368], [2.722, 8.011, 20.351], [2.385, 6.512, 24.367], [9.39, 10.385, 22.91], [7.636, 2.548, 24.006], [8.477, 10.804, 15.989], [7.637, 7.797, 24.003], [0.8, 0.827, 19.799], [2.333, 5.439, 20.805], [8.704, 2.811, 15.19], [4.138, 2.55, 23.999], [4.136, 4.015, 22.61], [4.207, 1.113, 20.196], [5.877, 5.381, 20.802], [9.388, 8.95, 24.438], [1.794, 4.215, 17.157], [7.515, 1.101, 20.294], [5.886, 8.952, 24.425], [4.116, 6.695, 20.358], [4.137, 7.802, 23.994], [0.357, 4.682, 14.919], [5.885, 3.702, 24.434], [5.934, 2.417, 20.29], [0.634, 4.012, 22.61], [9.385, 6.508, 24.373], [7.644, 9.262, 22.612], [7.907, 6.332, 16.828], [9.383, 5.132, 22.903], [9.384, 3.7, 24.43], [5.679, 7.768, 19.634], [0.66, 9.164, 19.611], [7.594, 6.564, 20.241], [2.384, 5.133, 22.903], [9.317, 7.822, 20.456], [2.391, 8.951, 24.424], [0.828, 5.771, 16.551], [9.391, 1.259, 24.382], [9.4, 4.069, 19.048], [4.054, 5.412, 18.791], [2.385, 3.701, 24.43], [2.391, 10.384, 22.899], [7.643, 1.286, 22.425], [4.139, 6.537, 22.417], [9.162, 5.203, 20.671], [0.636, 2.548, 24.002], [2.392, 1.26, 24.367], [8.258, 2.561, 19.157], [1.802, 9.698, 16.401], [5.858, 10.483, 20.83], [5.57, 4.009, 19.154], [5.888, 5.133, 22.904], [7.634, 4.008, 22.61], [0.634, 7.799, 24.002], [7.322, 5.199, 18.685], [9.969, 2.531, 12.905], [7.635, 6.536, 22.421], [0.918, 7.244, 20.404], [2.356, 0.993, 18.38], [3.648, 1.421, 15.643], [0.633, 1.29, 22.421], [0.921, 6.089, 18.74], [5.894, 10.384, 22.899], [6.055, 9.0, 18.096], [9.039, 7.633, 13.696], [4.904, 6.98, 15.022], [2.068, 2.748, 13.889], [7.896, 7.658, 18.51], [5.912, 2.739, 14.798], [9.382, 10.724, 20.666], [9.328, 9.13, 18.929], [3.294, 10.673, 16.963], [8.473, 6.068, 12.665], [7.436, 1.37, 14.893], [7.579, 10.169, 18.778], [5.654, 8.704, 14.793], [2.449, 10.822, 20.829], [0.048, 2.912, 14.627], [6.711, 5.153, 15.846], [9.469, 5.071, 17.307], [-0.118, 10.116, 16.166], [10.036, 9.166, 14.6], [4.757, 10.615, 18.466], [6.0, 10.587, 14.954], [0.605, 3.005, 19.538], [9.266, 6.736, 15.316], [6.818, 8.107, 16.389], [3.676, 2.992, 19.602], [3.796, 2.336, 13.858], [7.34, 8.383, 13.784], [2.354, 6.525, 15.517], [4.55, 9.154, 16.543]]}, "run_times": ["melt and quench of 2 cells with the learned potential PET-MAD, 64 runs (172 atoms): 2,526 to 6,703 s each on 4 vCPUs (AMD EPYC, Intel Xeon).", "r²SCAN relaxation, 128 runs (172 atoms): 105 to 1,336 s each on 16 vCPUs (AMD EPYC, Intel Xeon).", "HSE06 single point, 4 runs (172 atoms): 536 to 884 s each on 16 vCPUs (AMD EPYC)."]}